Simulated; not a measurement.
{"formula": "Rb2KTl3Cl6", "space_group": "C2/m", "property": "lattice thermal conductivity", "of": {"temperature_K": 600}, "method": {"name": "the phonons' Boltzmann equation with three-phonon, four-phonon and isotope scattering, and wave-like tunnelling between branches, on forces from r²SCAN+rVV10", "program": "The DFT code, phono3py 4.13 and FourPhonon 1.3, with our own scripts for the force constants", "known_error": "In our tests near 300 K, some in PBEsol, crystals that were too anharmonic for this method or had imaginary modes came out at 0.3 to 4 times the measured value."}, "notes": ["Rb and K are ordered here on sites with like surroundings, over which a real sample may mix them at random. The conductivity is the ordered model's. Scattering by disorder is left out, so the disordered alloy's may be several times lower, above all where it mixes unlike masses.", "An element's sites are numbered in the order in which the structure lists them.", "Wavevectors q are in the reciprocal axes of the conventional cell.", "The vibrations are calculated without spin–orbit coupling, which can shift them with such heavy atoms.", "The remaining notes are on the crystal's structure and ground state.", "Without spin–orbit coupling, the gap in r²SCAN+rVV10 of a halide of Tl or Pb is typically about 10% too narrow.", "With spin–orbit coupling a gap in r²SCAN+rVV10 is usually too narrow, so it needn't be nearer the real one than the gap without."], "caution": "Some of these results are doubtful; see the notes after them.", "values": {"conductivity_W_per_m_K": null}, "structure": {"cell": {"a": 19.738, "b": 4.522, "c": 9.077, "beta": 103.21}, "sites": [["Rb", "4i", 0.3343, 0, 0.6703], ["K", "2a", 0, 0, 0], ["Tl", "2c", 0, 0, 0.5], ["Tl", "4i", 0.3329, 0, 0.166], ["Cl", "4i", 0.1613, 0, 0.0751], ["Cl", "4i", 0.1654, 0, 0.583], ["Cl", "4i", 0.497, 0, 0.2415]], "relaxed_in": "r²SCAN+rVV10", "starting_structure": "a calculated one from the Alexandria database"}, "ground_state": {"method": "r²SCAN+rVV10", "program": "dft", "energy_above_hull_meV_per_atom": 25, "magnetic_order": "none"}, "notes_on_the_results": {"notes": ["The conductivity isn't settled, since in displacements as large as thermal motion's at 600 K the cubic forces are 51.7% of the harmonic ones, and we trust force constants of the lattice at rest only up to 30%. The fitted force constants give no imaginary phonon.", "Its phonons' widths are on average 31.3% of their frequencies, counting none as over 100%, where we trust this perturbation theory only up to 8%. Without four-phonon scattering, whose calculated rates are unsure once they are so high, the mean width would be 18.6%. The solution itself came to 0.46 W/(m K), as a mean over directions. That and the figures below may be far off, and count as no values. In our tests, crystals that were too anharmonic mostly came out at 0.4 to 0.9 times their measured conductivities, but CuI at 4 times. The force constants were fitted to the forces in 118 randomly displaced supercells, with Born charges found by perturbation theory with r²SCAN.", "By direction, the solution came to 0.46 W/(m K) along a, 0.45 along b and 0.46 along c, and its principal values are 0.44, 0.45 and 0.48. The lowest lies 37° from a.", "The heat capacity is 1.25 MJ/(m³ K). In displacements as large as classical thermal motion's, the cubic forces are 52% of the harmonic ones. The strongest bonds set that figure, which says little of a loosely held atom. Over all the modes, most of which carry little heat, the phonons' widths are on average 31.3% of their frequencies, and would be 18.6% without four-phonon scattering. Four-phonon collisions make 27% of the scattering of those that carry the heat.", "Half of the heat is carried by phonons below 21 cm⁻¹, and nine tenths below 62, in a spectrum that reaches 188. Half is carried by free paths of over 3.9 nm, in modes that hold 1.7% of the heat capacity. Half is carried by phonons that are faster than 1.4 km/s, and half by those that live longer than 2.6 ps. These medians follow whichever modes still carry the heat, so more scattering can raise them.", "By frequency, in steps of 20 cm⁻¹ from zero, the shares of the heat are 47, 37, 6, 4, 2 and 3%, with 3% above 120. By branch, counted from the lowest at each wavevector, the first 6 carry 32, 24, 11, 6, 4 and 2%, and the other 30 together 20%.", "These are the 8 modes with the largest shares of the heat on this mesh of 630 wavevectors, each with its number of equivalent wavevectors, its frequency, speed and lifetime, and their joint share: branch 2 at q = (0, 1/15, 1/7), ×4, 7 cm⁻¹, 2.1 km/s, 13 ps, 2.8%; branch 1 at q = (0, 0, 1/7), ×2, 6 cm⁻¹, 2.2 km/s, 15 ps, 2.1%; branch 1 at q = (0, 1/15, 1/7), ×4, 5 cm⁻¹, 1.0 km/s, 28 ps, 1.4%; branch 1 at q = (0, 2/15, 1/7), ×4, 9 cm⁻¹, 1.7 km/s, 11 ps, 1.2%; branch 3 at q = (0, 0, 1/7), ×2, 14 cm⁻¹, 2.6 km/s, 6.3 ps, 1.2%; branch 2 at q = (0, 2/15, 1/7), ×4, 13 cm⁻¹, 2.6 km/s, 4.2 ps, 1.1%; branch 2 at q = (1/3, 0, 0), ×2, 5 cm⁻¹, 0.84 km/s, 49 ps, 1.0%; branch 3 at q = (0, 1/15, 0), ×2, 13 cm⁻¹, 2.6 km/s, 6.0 ps, 1.0%. The modes nearest Γ also stand for the longer waves that the mesh misses, so their shares, and those of the lowest frequencies, depend on the mesh. The four-phonon rates are sampled at random, so the lifetime and share of a mode that is scattered mostly that way can be far off.", "It would be 20% higher without four-phonon scattering, the same with one isotope of each element, and the same by relaxation times, which treat every collision as resisting the flow. Tunnelling between modes gives 52% of it, or 0.24 W/(m K), which is left out of the shares of the heat above. Our own correction for the longest sound waves, which phono3py's mesh samples poorly, gives 4% of the conductivity. In grains of 100 nm, whose walls scatter every phonon, it is 0.44 W/(m K), or 96% as much. That includes 0.24 W/(m K) of tunnelling, which was calculated again with the walls' scattering added to the modes' widths. Of the heat in those grains, tunnelling aside, half is carried below 22 cm⁻¹ and nine tenths below 66, and the lowest three branches carry 66%. Tunnelling isn't calculated again for the mean values without four-phonon scattering and with one isotope of each element, but is held at 0.24 W/(m K).", "By the fitted force constants, the lowest optical mode at Γ is 19 cm⁻¹, moving the atoms mostly along c, with 56% of its kinetic energy on Tl (56% on Tl2), 23% on Rb and 21% on Cl (10% on Cl1 and 10% on Cl2); and the lowest mode of the waves that double the cell, at the zone-boundary point q = (1, 0, 0), is 11 cm⁻¹, moving the atoms mostly along b, with 59% of its kinetic energy on Tl (31% on Tl1 and 29% on Tl2), 21% on Cl and 14% on Rb. Under 40 cm⁻¹ the fit can be off by tens of cm⁻¹, and can hide a weak instability. A mode can be low because its atoms are heavy, so these shares needn't show which atom is held most loosely.", "At 600 K its phonons are strongly damped. Heat then also shifts their frequencies, which is left out, and can change the value by a third or more.", "A separate calculation of its harmonic spectrum, by frozen waves, found no imaginary mode at its own wavevectors."]}, "run_times": {"this_property": ["Drawing of randomly displaced supercells: 1 s on 4 vCPUs (AMD EPYC).", "r²SCAN+rVV10 single point, 48 runs: from 20 s (36 atoms, 2 k-points) to 43 s (36 atoms, 4 k-points) on 4 vCPUs (Intel Xeon), summing to 25 min.", "r²SCAN+rVV10 single point, 74 runs: from 7 s (36 atoms, 6 k-points) to 29 s (60 atoms, 4 k-points) on 16 vCPUs (Intel Xeon), summing to 18 min.", "r²SCAN DFPT permittivity and Born charges with their ground state (12 atoms, 24 k-points, further k-points of its own for the field's response): 16 s on 16 vCPUs (Intel Xeon).", "phono3py and FourPhonon, phonon Boltzmann transport with three-phonon scattering and randomly sampled four-phonon processes, after a fit of force constants to given forces (12 atoms, 630 three-phonon q-points): 5.0 min on 16 vCPUs (AMD EPYC).", "Together these used 7.8 vCPU-hours."]}}